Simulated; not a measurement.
{"material": "amorphous SiO₂/largely crystalline HfO₂ with an oxide layer of 75% In and 25% Lu", "family": "dipole layers between amorphous silica and largely crystalline hafnia", "design": {"dopant": "In", "codopant": "Lu", "share": 25}, "added_cations_1e14_per_cm2": {"In": 5.44, "Lu": 1.81}, "method": "Learned potentials made this structure. NEP89 quenched the two films, and PET-MAD relaxed them, and then, with every mass set to 25 u, melted the middle of the stack at 5000 K, held it at 3200 K for 4.5 ps, cooled it to 1400 K in 9 ps and then to 100 K, and relaxed it. r²SCAN at 500 eV (PAW, Γ point, dipole correction) then relaxed it for up to 12 steps, towards 0.12 eV/Å. Atoms tagged 0 stayed where the potentials put them, and those tagged 2 moved as one body. The undoped stacks' and crystalline oxides' values were calculated beforehand in the DFT code, with the same PAW files. A threshold shift is the vacuum step of a blank, which is the same stack with a layer of HfO₂, less this stack's.", "check_against_measurements": "This method missed its check: for six elements, differences between mean shifts were 0.32 V off, where 0.25 was allowed and predicting no change gives 0.44. That supports a large change's direction, and not its size. The other quantities are unchecked. No measured shift was compared for In. No measured shift was compared for Lu.", "limits": "There is no silicon channel, gate metal or fixed charge, and the layer was put at the interface by hand. The potentials have no explicit long-range electrostatics. PET-MAD's energies favour large dipoles more than r²SCAN's do, so it probably exaggerates differences between layers. The slab's free faces can set its gap. The melt's height is fixed by an assumed volume for each oxide, which the added thickness mostly repeats.", "note": "This is one small glass. Its step scatters from glass to glass by 0.6 to 1.2 V, depending on the layer, so only the mean of many is a prediction. A state's shares are as the DFT code divides it among the atoms, and another division would give other shares.", "zero_of_the_shifts": "The blank only adds HfO₂ to HfO₂, which should shift nothing, yet its vacuum step lies 0.26 ± 0.05 V from that of the stack with no layer, for an unknown cause. So the zero of these shifts is unsure by about that much, and those from the blank were mostly more negative than the measured ones. This layer's mean shift is negative from the blank and positive from the stack with no layer, so the calculation doesn't show which way it moves a threshold.", "threshold_shift_of_all_cells_V": {"mean": -0.205, "standard_error": 0.072, "cells": 127, "mean_from_the_stack_with_no_layer": 0.057}, "r2SCAN": {"vacuum_step_hafnia_less_silica_eV": -1.147, "slab_gap_eV": 3.156, "highest_filled_state_shares": {"O": 0.95, "Si": 0.0, "Hf": 0.04, "In": 0.01, "Lu": 0.0}, "lowest_empty_state_shares": {"O": 0.57, "Si": 0.04, "Hf": 0.05, "In": 0.32, "Lu": 0.01}, "threshold_shift_V": -0.63, "largest_force_left_eV_per_angstrom": 0.092, "dopants": {"In": {"effective_coordination_number": 4.38, "oxygen_bond_angstrom": 2.091, "share_of_its_oxygens_on_Si": 0.44, "share_of_its_oxygens_on_Hf": 0.68}, "Lu": {"effective_coordination_number": 5.44, "oxygen_bond_angstrom": 2.224, "share_of_its_oxygens_on_Si": 0.6, "share_of_its_oxygens_on_Hf": 0.6}}, "Si_O_Si_bridges": 38, "oxygens_on_one_Si": 20, "O_O_bonds": 0}, "structure_from_the_learned_potentials": {"cell_angstrom": [10.5, 10.5, 30.0], "elements": "O O Si O Si Si Si O O O O Si O O O O O O O Si O Si O Si O Si Si O O Si O Si O O O O O Si O O Si O Si Si O O Si O O O O Si Si O O O Si O Si O O O O O O O O Si O Si Si O O O O O Hf O O Hf Hf Hf O O Hf O O O O O Hf O O Hf Hf Hf Hf O O O O O Hf O Hf O O O Hf O O O O O O O Hf Hf Hf Hf Hf O Hf Hf O O O O O O Hf O O Hf O O O Hf O O Hf O O O In O O In In O Lu In O O Lu O O O In O In O O O", "tags": "10101110010010010110101010010010010000111011101000000100111001110110001011212111111121122221121212111121122121122222111111212111111121111221111111111111111111111111", "positions_angstrom": [[3.466, 1.358, 10.331], [4.858, 1.587, 7.941], [4.973, 6.89, 9.884], [4.294, 5.002, 7.019], [5.415, 3.2, 12.614], [2.878, 1.624, 11.833], [6.653, 2.607, 17.347], [9.667, 4.363, 6.423], [8.791, 8.791, 8.567], [5.397, 4.538, 13.667], [9.619, 6.216, 8.087], [8.195, 3.984, 7.044], [4.063, 6.106, 10.992], [8.882, 0.385, 5.472], [7.023, 5.058, 6.688], [1.942, 7.456, 11.786], [2.601, 3.229, 6.208], [3.872, 2.711, 12.545], [6.533, 6.34, 15.299], [2.325, 1.642, 6.308], [2.354, 5.18, 13.038], [7.65, 1.052, 6.318], [1.663, 0.954, 15.395], [9.894, 7.629, 8.823], [6.776, 2.396, 15.721], [5.708, 5.776, 7.276], [1.197, 8.036, 6.547], [9.664, 0.946, 12.525], [0.794, 8.129, 8.145], [0.125, 5.529, 6.993], [5.867, 7.979, 10.773], [8.999, 10.402, 8.572], [2.305, 1.253, 7.911], [5.336, 3.38, 17.744], [0.942, 1.291, 5.566], [7.701, 0.554, 7.87], [5.988, 5.991, 8.864], [3.509, 1.893, 8.818], [6.042, 9.244, 13.361], [7.957, 4.454, 13.948], [3.12, 6.427, 12.302], [0.524, 9.231, 5.695], [6.675, 8.274, 12.19], [3.172, 0.486, 15.884], [9.551, 3.377, 11.3], [8.339, 3.732, 8.641], [10.346, 2.442, 12.303], [3.242, 3.494, 8.828], [4.696, 9.592, 7.384], [5.389, 7.23, 6.614], [7.774, 2.646, 6.265], [4.857, 0.524, 6.683], [4.173, 8.086, 7.292], [6.948, 6.744, 12.774], [3.883, 7.493, 8.786], [3.593, 0.827, 5.699], [6.772, 5.525, 13.885], [2.825, 3.998, 16.591], [0.334, 7.606, 11.773], [1.544, 5.079, 7.653], [6.196, 0.616, 5.784], [0.14, 9.252, 11.989], [1.372, 2.258, 11.792], [10.105, 7.324, 10.372], [0.556, 6.672, 5.926], [9.214, 0.302, 10.125], [4.018, 7.055, 13.509], [10.387, 0.167, 6.052], [2.803, 8.039, 6.431], [2.924, 4.26, 7.423], [9.301, 10.151, 11.605], [10.269, 0.291, 7.662], [5.044, 2.799, 21.386], [8.496, 0.926, 21.61], [6.112, 4.506, 22.704], [3.102, 9.366, 15.473], [1.837, 6.252, 23.681], [7.678, 6.072, 20.196], [1.56, 6.321, 17.976], [1.531, 6.391, 19.995], [6.47, 0.65, 14.562], [1.814, 7.852, 16.508], [9.628, 4.995, 15.768], [8.45, 8.056, 21.674], [9.522, 1.003, 23.459], [8.53, 0.798, 14.945], [0.091, 7.673, 20.017], [6.111, 1.005, 22.711], [8.308, 2.753, 23.806], [3.167, 8.004, 23.642], [7.0, 6.258, 22.086], [5.056, 6.29, 21.272], [9.315, 5.738, 18.333], [1.838, 9.749, 23.684], [4.077, 8.024, 21.791], [7.001, 2.754, 22.086], [8.377, 1.089, 19.477], [8.306, 6.248, 23.801], [6.992, 7.613, 18.075], [3.033, 1.097, 17.402], [10.438, 2.737, 16.527], [1.434, 5.944, 15.448], [9.524, 4.504, 23.446], [1.573, 9.436, 17.75], [0.818, 1.205, 17.631], [3.163, 1.001, 23.632], [0.086, 2.745, 22.743], [6.785, 1.108, 18.068], [7.001, 9.755, 22.089], [8.543, 4.322, 21.729], [2.568, 6.223, 21.825], [8.306, 9.749, 23.812], [0.085, 6.251, 22.745], [0.085, 9.749, 22.754], [6.11, 8.005, 22.713], [0.798, 4.498, 24.519], [4.116, 4.546, 21.776], [4.154, 1.022, 21.829], [2.801, 9.918, 19.341], [8.808, 4.329, 19.654], [3.576, 2.971, 18.521], [5.956, 3.784, 11.209], [9.523, 8.004, 23.455], [6.303, 9.467, 18.058], [3.165, 4.505, 23.631], [2.967, 7.976, 20.014], [3.723, 1.282, 19.802], [2.702, 9.86, 21.774], [10.317, 3.132, 13.791], [3.296, 4.433, 19.86], [0.926, 4.593, 17.026], [5.129, 9.744, 21.129], [0.797, 1.004, 24.528], [8.712, 7.656, 19.463], [4.428, 9.416, 18.184], [9.452, 0.38, 17.794], [0.429, 8.801, 15.1], [1.836, 2.75, 23.679], [0.796, 7.998, 24.526], [7.635, 9.618, 19.762], [8.803, 3.07, 15.4], [9.395, 8.016, 17.2], [9.761, 2.485, 19.409], [2.552, 2.702, 21.832], [9.188, 9.679, 16.064], [2.81, 0.224, 12.611], [7.998, 3.53, 17.492], [1.018, 2.707, 20.488], [1.376, 10.045, 13.814], [8.046, 9.163, 11.847], [3.496, 5.275, 15.041], [7.772, 3.683, 10.488], [1.518, 3.048, 18.42], [1.168, 0.712, 19.596], [4.97, 8.206, 15.091], [10.057, 6.796, 12.886], [6.346, 1.953, 13.061], [4.581, 0.886, 15.212], [0.258, 5.216, 13.86], [3.661, 7.012, 16.25], [8.176, 6.368, 16.692], [6.613, 9.54, 16.036], [0.314, 4.727, 20.269], [7.341, 2.776, 20.057]]}, "structure_after_r2SCAN": {"cell_angstrom": [10.5, 10.5, 30.0], "elements": "O O Si O Si Si Si O O O O Si O O O O O O O Si O Si O Si O Si Si O O Si O Si O O O O O Si O O Si O Si Si O O Si O O O O Si Si O O O Si O Si O O O O O O O O Si O Si Si O O O O O Hf O O Hf Hf Hf O O Hf O O O O O Hf O O Hf Hf Hf Hf O O O O O Hf O Hf O O O Hf O O O O O O O Hf Hf Hf Hf Hf O Hf Hf O O O O O O Hf O O Hf O O O Hf O O Hf O O O In O O In In O Lu In O O Lu O O O In O In O O O", "tags": "10101110010010010110101010010010010000111011101000000100111001110110001011212111111121122221121212111121122121122222111111212111111121111221111111111111111111111111", "positions_angstrom": [[3.519, 1.303, 10.298], [4.858, 1.587, 7.941], [4.97, 6.873, 9.86], [4.294, 5.002, 7.019], [5.468, 3.085, 12.514], [2.953, 1.5, 11.81], [6.731, 2.472, 17.246], [9.667, 4.363, 6.423], [8.791, 8.791, 8.567], [5.456, 4.444, 13.536], [9.619, 6.216, 8.087], [8.195, 3.984, 7.044], [4.048, 6.068, 10.932], [8.882, 0.385, 5.472], [7.023, 5.058, 6.688], [1.942, 7.461, 11.815], [2.601, 3.229, 6.208], [3.912, 2.622, 12.513], [6.597, 6.215, 15.17], [2.325, 1.642, 6.308], [2.357, 5.103, 12.917], [7.65, 1.052, 6.318], [1.738, 0.804, 15.289], [9.894, 7.629, 8.823], [6.832, 2.304, 15.614], [5.708, 5.776, 7.276], [1.197, 8.036, 6.547], [9.568, 0.953, 12.472], [0.794, 8.129, 8.145], [0.125, 5.529, 6.993], [5.86, 7.965, 10.728], [8.999, 10.402, 8.572], [2.305, 1.253, 7.911], [5.421, 3.239, 17.669], [0.942, 1.291, 5.566], [7.701, 0.554, 7.87], [5.988, 5.991, 8.864], [3.509, 1.893, 8.818], [6.069, 9.145, 13.307], [8.018, 4.35, 13.763], [3.118, 6.379, 12.244], [0.524, 9.231, 5.695], [6.698, 8.21, 12.12], [3.246, 0.358, 15.8], [9.713, 3.372, 11.239], [8.339, 3.732, 8.641], [10.406, 2.357, 12.258], [3.242, 3.494, 8.828], [4.696, 9.592, 7.384], [5.389, 7.23, 6.614], [7.774, 2.646, 6.265], [4.857, 0.524, 6.683], [4.173, 8.086, 7.292], [6.981, 6.66, 12.647], [3.883, 7.493, 8.786], [3.593, 0.827, 5.699], [6.831, 5.424, 13.744], [2.897, 3.858, 16.499], [0.328, 7.598, 11.769], [1.544, 5.079, 7.653], [6.196, 0.616, 5.784], [0.138, 9.248, 11.984], [1.418, 2.047, 11.787], [10.118, 7.321, 10.364], [0.556, 6.672, 5.926], [9.226, 0.303, 10.112], [4.044, 6.969, 13.437], [10.387, 0.167, 6.052], [2.803, 8.039, 6.431], [2.924, 4.26, 7.423], [9.293, 10.133, 11.585], [10.269, 0.291, 7.662], [5.136, 2.644, 21.25], [8.585, 0.767, 21.475], [6.196, 4.349, 22.567], [3.196, 9.239, 15.376], [1.921, 6.095, 23.543], [7.773, 5.927, 20.055], [1.618, 6.176, 17.864], [1.629, 6.249, 19.883], [6.526, 0.536, 14.482], [1.869, 7.691, 16.42], [9.65, 4.87, 15.654], [8.533, 7.899, 21.537], [9.606, 0.847, 23.321], [8.572, 0.678, 14.883], [0.18, 7.522, 19.895], [6.194, 0.849, 22.574], [8.392, 2.596, 23.668], [3.251, 7.847, 23.505], [7.084, 6.101, 21.948], [5.15, 6.134, 21.126], [9.412, 5.573, 18.189], [1.922, 9.593, 23.547], [4.166, 7.863, 21.661], [7.085, 2.598, 21.949], [8.473, 0.94, 19.352], [8.39, 6.091, 23.664], [7.081, 7.479, 17.949], [3.087, 0.951, 17.314], [10.496, 2.605, 16.408], [1.478, 5.774, 15.348], [9.608, 4.347, 23.308], [1.658, 9.27, 17.645], [0.876, 1.079, 17.515], [3.247, 0.845, 23.494], [0.17, 2.589, 22.605], [6.88, 0.965, 17.938], [7.085, 9.599, 21.952], [8.618, 4.182, 21.594], [2.667, 6.074, 21.703], [8.39, 9.593, 23.674], [0.169, 6.094, 22.608], [0.168, 9.593, 22.616], [6.194, 7.849, 22.575], [0.882, 4.342, 24.381], [4.206, 4.392, 21.649], [4.241, 0.869, 21.698], [2.879, 9.769, 19.217], [8.893, 4.183, 19.518], [3.639, 2.838, 18.394], [6.002, 3.63, 11.089], [9.607, 7.847, 23.317], [6.378, 9.334, 17.948], [3.249, 4.349, 23.493], [3.064, 7.819, 19.872], [3.797, 1.136, 19.68], [2.782, 9.696, 21.637], [10.398, 3.05, 13.736], [3.359, 4.293, 19.74], [0.96, 4.463, 16.927], [5.214, 9.585, 20.986], [0.881, 0.847, 24.39], [8.8, 7.523, 19.348], [4.505, 9.276, 18.024], [9.536, 0.216, 17.667], [0.541, 8.634, 14.996], [1.92, 2.594, 23.541], [0.88, 7.841, 24.388], [7.717, 9.468, 19.642], [8.861, 2.951, 15.298], [9.496, 7.866, 17.068], [9.851, 2.331, 19.275], [2.649, 2.553, 21.706], [9.275, 9.529, 15.935], [2.98, 0.078, 12.544], [8.083, 3.373, 17.403], [1.112, 2.565, 20.361], [1.578, 9.833, 13.737], [8.063, 9.108, 11.787], [3.54, 5.11, 14.927], [7.886, 3.603, 10.527], [1.582, 2.915, 18.299], [1.245, 0.572, 19.472], [5.047, 8.051, 15.039], [10.044, 6.764, 12.859], [6.392, 1.838, 12.97], [4.65, 0.796, 15.152], [0.268, 5.138, 13.748], [3.71, 6.838, 16.142], [8.233, 6.244, 16.58], [6.676, 9.407, 15.933], [0.4, 4.581, 20.127], [7.431, 2.615, 19.928]]}, "run_times": ["melt and quench of 2 cells with the learned potential PET-MAD, 64 runs (164 atoms): 2,206 to 5,253 s each on 4 vCPUs (AMD EPYC, Intel Xeon).", "r²SCAN relaxation, 128 runs (164 atoms): 121 to 874 s each on 16 vCPUs (AMD EPYC, Intel Xeon).", "HSE06 single point, 4 runs (164 atoms): 380 to 559 s each on 16 vCPUs (AMD EPYC)."]}